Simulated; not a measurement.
{"formula": "CeAuSn", "space_group": "P6_3/mmc", "property": "magnetic ground state among collinear orders", "method": {"name": "r²SCAN", "program": "dft", "known_error": "On compounds of Ce, Yb and the actinides in our tests, it told rightly whether a magnet has a net moment or is an antiferromagnet in 29 of 41, and gave moments to 30 of 43 that have no magnetic order. Its competing phases and elements may have used any of our builds. Put on one zero, their energies agreed within 0.13 meV per atom in nine of ten, but about one magnetic run in fifty ended in another state."}, "notes": ["The moments are spins alone, and a site's is that within a sphere whose radius is about 0.4 of its atom's shortest bond.", "The values with spin–orbit coupling rest on a further run, with no atom moved and the spins started along c. All the others leave it out. A small change in Ce's spin doesn't show that the coupling matters little.", "A real form can lie above another if it is made at high pressure or temperature. DFT can also misrank two forms, as r²SCAN puts rutile above anatase, and hcp Co above bcc.", "r²SCAN leaves the 4f electron of trivalent Ce at the Fermi level, which can make an insulator a metal. A partly filled 4f shell has several states in r²SCAN, and a calculation can end in one that is up to 0.1 eV per atom above the lowest.", "r²SCAN can give a metal moments that are too large, or that the real one lacks, and can choose the wrong order.", "The moment on Ce is the spin alone, without the orbital moment, which opposes the spin and is usually larger."], "caution": "Some of these results are doubtful; see the notes after them.", "values": {"magnetic_order": "antiferromagnetic", "kind_of_order_is_decided_in_this_method": false, "net_moment_μB_per_formula_unit": 0.0, "site_moments_μB": {"Ce": [1.08, -1.08]}, "with_spin_orbit": {"sizes_of_spin_moments_μB": {"Ce": 1.07}}, "without_it_on_the_same_k_points": {"sizes_of_spin_moments_μB": {"Ce": 1.08}}, "list_of_orders": [{"order": "the ground state's order (spins opposed in none of the Ce–Ce pairs at 4.06 Å and 2/3 at 4.71 Å)", "energy_meV_per_magnetic_atom": -2.5}, {"order": "spins opposed in half of the Ce–Ce pairs at 4.06 Å and none at 4.71 Å", "energy_meV_per_magnetic_atom": -1.6}, {"order": "spins opposed in all of the Ce–Ce pairs at 4.06 Å and none at 4.71 Å", "energy_meV_per_magnetic_atom": -1.5}, {"order": "spins opposed in half of the Ce–Ce pairs at 4.06 Å and 2/3 at 4.71 Å", "energy_meV_per_magnetic_atom": -1.3}, {"order": "parallel spins", "energy_meV_per_magnetic_atom": 0}]}, "structure": {"cell": {"a": 4.71, "c": 8.118}, "sites": [["Ce", "2a", 0, 0, 0], ["Au", "2c", "1/3", "2/3", 0.25], ["Sn", "2d", "1/3", "2/3", 0.75]], "relaxed_in": "r²SCAN", "starting_structure": "a calculated one from the Materials Project"}, "ground_state": {"method": "r²SCAN", "program": "dft", "energy_above_hull_meV_per_atom": 35}, "notes_on_the_results": {"notes": ["By their coarse meshes of k-points, the list's energies can be several meV off.", "The crystal lies 35 meV per atom above another structure of this formula, one built by analogy with a form of SmAuSn, in space group F-43m.", "The magnetic order is undecided, since the lowest states are too close to rank with confidence. One of them has a net moment of 1.0 μB per formula unit, and the values are for another. Spins are parallel out to 4.06 Å, and opposed in 2/3 of the Ce–Ce pairs at 4.71 Å and in 2/3 at 6.22 Å. The spins form alternating (100) layers, 4.1 Å apart.", "This is the lowest state found from seven collinear starts. The list's distances and energies, per Ce, are from rougher runs with fewer k-points, on the structure to which parallel spins first relaxed. With the full k-points, and relaxed only where that promised a gain, this state lies 3.8 meV per Ce below parallel spins. Relaxing this order promised next to no gain, so its structure is the one to which the parallel start relaxed. The list leaves out further states, from +3.9 up.", "Spin–orbit coupling takes the ground state's density of states at the Fermi level from 0.24 to 0.30 per eV per atom."]}}